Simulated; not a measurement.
{"material": "amorphous Hf₀.₉Y₀.₁O₁.₉₅ on Ge", "family": "amorphous insulators on silicon, germanium and other cubic channels", "design": {"channel": "Ge", "host": "Hf", "guest": "Y", "share": 0.1, "nitrogen": 0}, "what": "one periodic stack of amorphous Hf₀.₉Y₀.₁O₁.₉₅ and Ge(001), with two interfaces", "formula": "Hf37Y4Ge88O96", "method": "A stack is periodic, with two abrupt interfaces on Ge(001), and has no native oxide, interlayer, hydrogen or fixed charge. The insulator has just enough extra anions to take the electrons of the faces' cut bonds. The insulator was melted and quenched between the faces by the learned potential PET-MAD, with every mass set to 25 u, under restraints that keep the channel whole, its back bonds free of anions, the anions apart and the film unpolarised. Then r²SCAN relaxed it for up to about eight steps at one k-point, with the channel's inner planes held, and lined up the two sides by the potentials at their atoms. The insulator's edges are medians over 6 cells of the glass alone, which PET-MAD quenched and r²SCAN relaxed. They are from PBE0 with 1/ε∞ of exact exchange, in one snapshot of PET-MAD's zero-point and 300 K vibrations. The channel's edges are HSE06's at r²SCAN's lattice, with the valence edge raised as spin–orbit coupling raises r²SCAN's. The code is our DFT code, but for the channel's lattice and spin–orbit shift and the glass's ε∞, which are VASP's.", "check_against_measurements": {"summary": "This method failed its check, against internal photoemission from one group on 12 channels and photoemission from seven groups on silicon. Between channels, a change in the insulator's conduction edge over the channel's valence edge was 0.68 eV off (root mean square), where 0.5 was allowed and predicting no change gives 0.70. A change of insulator was 0.69 eV off for electrons, against 0.64, and 0.87 for holes, against 0.92. Without silica, both were about twice as far off as predicting no change. Against internal photoemission, the conduction edges of insulators other than silica lay 0.5 eV too low on silicon, on average, and 0.5 eV too high on germanium. Barriers for holes were 0.7 eV too high on average, and Al₂O₃'s and HfO₂'s on silicon 0.9 to 2.3 eV too high. Nine of the alloy channels weren't compared, SiGe among them. The channel's gap, which the barrier for electrons subtracts, is unchecked, as are the density, the permittivity and the bonds.", "properties": {}}, "caveats": ["The potential feels no long-range field, and it sets where the ions near the interface end up, and so the interface's dipole. Melting eight pairs again in r²SCAN moved their mean barriers by up to 0.7 eV, and the standard errors leave that out.", "A stack has a gap if r²SCAN gives it over 0.3 eV at its one k-point. The others are averaged in, and the mean is unsound if they are the majority.", "By our own rule, a cell is partly crystallised if its cations' strongest Bragg peak is over half a perfect crystal's. Glassy ones have 0.15 to 0.4 of it, and some lie between.", "The hybrid's gaps of these glasses can miss those of real films by about 2 eV either way. Silica's is 9.9 eV against a measured 8.9 (Afanas'ev and Stesmans, 2000)."], "against_photoemission": "This very pair wasn't compared. In the check's HfO₂ on Ge, the insulator's conduction edge over the channel's valence edge is 0.52 eV above one group's measured value, and the barrier for holes is within 0.1 eV of what follows from that group's gap of the insulator. This design may miss by another amount.", "this_stack": {"electron_barrier_ev": 2.258, "hole_barrier_ev": 3.286, "r2scan_gap_at_one_k_point_ev": 0.853}, "mean_of_all_stacks": {"electron_barrier_ev": 2.631, "hole_barrier_ev": 2.916, "percent_with_a_gap": 80.0}, "partly_crystallised": false, "strongest_bragg_peak_of_the_cations": 0.319, "mean_atom_of_the_channel_faces": {"bonds_to_insulator_anions": 2.25, "bonds_to_insulator_cations": 0.062, "bonds_along_the_face": 0.0, "share_with_under_four_bonds": 0.0}, "largest_force_left_ev_angstrom": 0.081, "quench_ps": 13.8, "structure_from_learned_potential": {"lattice_angstrom": [[11.361, 0.0, 0.0], [0.0, 11.361, 0.0], [0.0, 0.0, 30.056]], "sites_fractional": [["Ge", 0.0244, 0.0108, 0.4704], ["Ge", 0.2312, 0.2275, 0.4757], ["Ge", 0.0266, 0.5164, 0.4733], ["Ge", 0.2212, 0.7348, 0.4612], ["Ge", 0.5231, 0.0134, 0.4716], ["Ge", 0.7292, 0.238, 0.4781], ["Ge", 0.5043, 0.5122, 0.4779], ["Ge", 0.7392, 0.7017, 0.4867], ["Ge", 0.1318, 0.3743, 0.4265], ["Ge", 0.376, 0.1236, 0.4271], ["Ge", 0.117, 0.8778, 0.417], ["Ge", 0.3772, 0.6213, 0.4256], ["Ge", 0.6177, 0.3739, 0.4293], ["Ge", 0.8765, 0.13, 0.4304], ["Ge", 0.6413, 0.8606, 0.4333], ["Ge", 0.8718, 0.6158, 0.4289], ["Ge", 0.9986, 0.2521, 0.3802], ["Ge", 0.2536, 0.0013, 0.3771], ["Ge", 0.9892, 0.7442, 0.3776], ["Ge", 0.2538, 0.4982, 0.3781], ["Ge", 0.4985, 0.2508, 0.3796], ["Ge", 0.7534, 0.9982, 0.3823], ["Ge", 0.5039, 0.7528, 0.3812], ["Ge", 0.7466, 0.4945, 0.3804], ["Ge", 0.125, 0.125, 0.3307], ["Ge", 0.375, 0.375, 0.3307], ["Ge", 0.125, 0.625, 0.3307], ["Ge", 0.375, 0.875, 0.3307], ["Ge", 0.625, 0.125, 0.3307], ["Ge", 0.875, 0.375, 0.3307], ["Ge", 0.625, 0.625, 0.3307], ["Ge", 0.875, 0.875, 0.3307], ["Ge", 0.0, 0.0, 0.2835], ["Ge", 0.25, 0.25, 0.2835], ["Ge", 0.0, 0.5, 0.2835], ["Ge", 0.25, 0.75, 0.2835], ["Ge", 0.5, 0.0, 0.2835], ["Ge", 0.75, 0.25, 0.2835], ["Ge", 0.5, 0.5, 0.2835], ["Ge", 0.75, 0.75, 0.2835], ["Ge", 0.125, 0.375, 0.2362], ["Ge", 0.375, 0.125, 0.2362], ["Ge", 0.125, 0.875, 0.2362], ["Ge", 0.375, 0.625, 0.2362], ["Ge", 0.625, 0.375, 0.2362], ["Ge", 0.875, 0.125, 0.2362], ["Ge", 0.625, 0.875, 0.2362], ["Ge", 0.875, 0.625, 0.2362], ["Ge", 0.0, 0.25, 0.189], ["Ge", 0.25, 0.0, 0.189], ["Ge", 0.0, 0.75, 0.189], ["Ge", 0.25, 0.5, 0.189], ["Ge", 0.5, 0.25, 0.189], ["Ge", 0.75, 0.0, 0.189], ["Ge", 0.5, 0.75, 0.189], ["Ge", 0.75, 0.5, 0.189], ["Ge", 0.125, 0.125, 0.1417], ["Ge", 0.375, 0.375, 0.1417], ["Ge", 0.125, 0.625, 0.1417], ["Ge", 0.375, 0.875, 0.1417], ["Ge", 0.625, 0.125, 0.1417], ["Ge", 0.875, 0.375, 0.1417], ["Ge", 0.625, 0.625, 0.1417], ["Ge", 0.875, 0.875, 0.1417], ["Ge", 0.9968, 0.0003, 0.0929], ["Ge", 0.2498, 0.2525, 0.0941], ["Ge", 0.9946, 0.504, 0.0902], ["Ge", 0.2463, 0.7505, 0.0928], ["Ge", 0.5042, 0.9992, 0.0919], ["Ge", 0.7533, 0.2483, 0.0907], ["Ge", 0.514, 0.4878, 0.0963], ["Ge", 0.7592, 0.7438, 0.0913], ["Ge", 0.1286, 0.3748, 0.0444], ["Ge", 0.3875, 0.1419, 0.0474], ["Ge", 0.1184, 0.8772, 0.0423], ["Ge", 0.3831, 0.6151, 0.0568], ["Ge", 0.6271, 0.37, 0.041], ["Ge", 0.8644, 0.106, 0.0417], ["Ge", 0.6337, 0.8732, 0.0437], ["Ge", 0.8965, 0.6465, 0.0359], ["Ge", 0.0251, 0.2152, 0.0023], ["Ge", 0.2481, 0.0255, 0.0044], ["Ge", 0.0082, 0.8481, 0.9663], ["Ge", 0.2849, 0.4902, 0.003], ["Ge", 0.4814, 0.2602, 0.9844], ["Ge", 0.6992, 0.0173, 0.982], ["Ge", 0.5107, 0.7243, 0.0072], ["Ge", 0.7414, 0.5224, 0.9911], ["Hf", 0.9053, 0.151, 0.8927], ["Hf", 0.0791, 0.0792, 0.7133], ["O", 0.3939, 0.4681, 0.8034], ["O", 0.3097, 0.2394, 0.6179], ["O", 0.1307, 0.0509, 0.7816], ["O", 0.3923, 0.8376, 0.878], ["Hf", 0.5495, 0.5622, 0.8017], ["Hf", 0.0846, 0.5437, 0.6412], ["O", 0.7663, 0.0333, 0.5678], ["Hf", 0.305, 0.7126, 0.9219], ["Hf", 0.4356, 0.9987, 0.9058], ["O", 0.1455, 0.1275, 0.9783], ["Hf", 0.3572, 0.8547, 0.5605], ["Hf", 0.911, 0.3391, 0.5668], ["O", 0.1124, 0.645, 0.4921], ["O", 0.2928, 0.0373, 0.8577], ["O", 0.8708, 0.5725, 0.8572], ["O", 0.8144, 0.7081, 0.5373], ["O", 0.9659, 0.219, 0.7349], ["Y", 0.0134, 0.6884, 0.8834], ["O", 0.4462, 0.9384, 0.7923], ["O", 0.2209, 0.7711, 0.5918], ["Hf", 0.5065, 0.1183, 0.7881], ["Hf", 0.1973, 0.8849, 0.6446], ["Hf", 0.3447, 0.3856, 0.5776], ["O", 0.7777, 0.4853, 0.5902], ["O", 0.7627, 0.3037, 0.5294], ["O", 0.7528, 0.2478, 0.877], ["Hf", 0.7836, 0.423, 0.8539], ["O", 0.5708, 0.996, 0.6303], ["Y", 0.8803, 0.8191, 0.6909], ["Hf", 0.2103, 0.179, 0.8215], ["O", 0.4269, 0.7768, 0.9624], ["Y", 0.0519, 0.7862, 0.5541], ["O", 0.6312, 0.2437, 0.7818], ["O", 0.973, 0.9184, 0.511], ["O", 0.0932, 0.1514, 0.8786], ["O", 0.2903, 0.9776, 0.9477], ["O", 0.9842, 0.1821, 0.5681], ["Hf", 0.2957, 0.8549, 0.8217], ["O", 0.738, 0.4867, 0.9328], ["Hf", 0.8384, 0.6556, 0.6036], ["O", 0.3568, 0.2131, 0.7881], ["O", 0.365, 0.839, 0.6669], ["O", 0.7146, 0.7328, 0.6416], ["O", 0.234, 0.0387, 0.6795], ["Hf", 0.8268, 0.6746, 0.7988], ["Hf", 0.9885, 0.9253, 0.8016], ["O", 0.2417, 0.3315, 0.8664], ["O", 0.0116, 0.6128, 0.5865], ["O", 0.8, 0.9871, 0.6624], ["O", 0.5858, 0.8781, 0.7062], ["Hf", 0.0912, 0.3467, 0.9013], ["O", 0.2615, 0.2714, 0.5314], ["O", 0.1047, 0.4654, 0.713], ["O", 0.591, 0.9786, 0.9346], ["Hf", 0.3433, 0.1773, 0.6792], ["O", 0.7589, 0.7735, 0.7489], ["O", 0.4982, 0.7768, 0.5824], ["O", 0.2028, 0.2356, 0.7131], ["O", 0.1315, 0.3148, 0.7892], ["O", 0.4862, 0.4449, 0.6137], ["O", 0.112, 0.5142, 0.8899], ["O", 0.921, 0.7412, 0.9423], ["O", 0.3998, 0.5699, 0.8943], ["Hf", 0.9065, 0.0131, 0.6066], ["O", 0.329, 0.5392, 0.7144], ["O", 0.2364, 0.5968, 0.9645], ["O", 0.7906, 0.2549, 0.6181], ["O", 0.235, 0.693, 0.8551], ["Hf", 0.3524, 0.7153, 0.7133], ["O", 0.5661, 0.4904, 0.7408], ["O", 0.6687, 0.0191, 0.7673], ["O", 0.6052, 0.4768, 0.8614], ["Hf", 0.6265, 0.1675, 0.912], ["O", 0.9011, 0.8013, 0.8375], ["O", 0.2681, 0.828, 0.5043], ["O", 0.996, 0.1317, 0.655], ["O", 0.0833, 0.9654, 0.5948], ["O", 0.5702, 0.3258, 0.9348], ["Hf", 0.6994, 0.3718, 0.7407], ["O", 0.9934, 0.7814, 0.7596], ["Hf", 0.2673, 0.5119, 0.8474], ["Hf", 0.2653, 0.3911, 0.7465], ["Hf", 0.4818, 0.4796, 0.6805], ["Hf", 0.554, 0.8007, 0.6433], ["O", 0.1427, 0.8092, 0.9287], ["Hf", 0.6456, 0.0413, 0.6909], ["Hf", 0.5464, 0.4935, 0.9241], ["O", 0.2393, 0.7693, 0.7648], ["O", 0.4893, 0.1141, 0.7142], ["Y", 0.1731, 0.1305, 0.5768], ["O", 0.182, 0.5355, 0.7888], ["O", 0.6393, 0.3847, 0.6727], ["O", 0.9394, 0.6399, 0.6666], ["O", 0.5572, 0.2316, 0.5818], ["O", 0.9514, 0.3316, 0.8663], ["O", 0.8576, 0.4103, 0.7122], ["O", 0.6319, 0.1606, 0.9852], ["Hf", 0.1027, 0.6467, 0.7447], ["O", 0.0551, 0.9129, 0.6852], ["O", 0.9899, 0.3874, 0.6292], ["Hf", 0.6524, 0.366, 0.6058], ["O", 0.9108, 0.8303, 0.607], ["O", 0.9894, 0.9842, 0.9271], ["O", 0.6234, 0.1244, 0.4954], ["O", 0.3068, 0.9904, 0.5953], ["O", 0.7268, 0.5052, 0.7927], ["O", 0.2289, 0.4834, 0.6068], ["Hf", 0.6014, 0.0693, 0.5695], ["Hf", 0.8139, 0.1408, 0.7733], ["O", 0.4936, 0.6544, 0.6742], ["O", 0.1414, 0.1034, 0.4953], ["O", 0.7481, 0.1949, 0.7099], ["O", 0.838, 0.3194, 0.7934], ["O", 0.9143, 0.0052, 0.7476], ["O", 0.4382, 0.1592, 0.9376], ["O", 0.953, 0.5643, 0.7723], ["O", 0.5955, 0.6088, 0.977], ["O", 0.4255, 0.4563, 0.5228], ["O", 0.1755, 0.6908, 0.6829], ["O", 0.9898, 0.4288, 0.5189], ["O", 0.7817, 0.0788, 0.932], ["O", 0.3988, 0.3354, 0.7042], ["O", 0.472, 0.7081, 0.7669], ["Hf", 0.8972, 0.2729, 0.6704], ["O", 0.5353, 0.0985, 0.8581], ["Hf", 0.1529, 0.9897, 0.9034], ["O", 0.615, 0.6097, 0.4986], ["Hf", 0.5996, 0.8378, 0.772], ["O", 0.8907, 0.0688, 0.8317], ["O", 0.1246, 0.8924, 0.8461], ["O", 0.98, 0.2653, 0.9478], ["Hf", 0.987, 0.3916, 0.7615], ["O", 0.3948, 0.408, 0.9709], ["O", 0.4809, 0.9786, 0.5279], ["O", 0.6484, 0.713, 0.8191]]}, "structure_after_r2scan": {"lattice_angstrom": [[11.361, 0.0, 0.0], [0.0, 11.361, 0.0], [0.0, 0.0, 30.056]], "sites_fractional": [["Ge", 0.0215, 0.0132, 0.4722], ["Ge", 0.2306, 0.2292, 0.4752], ["Ge", 0.0245, 0.5152, 0.4726], ["Ge", 0.2176, 0.7357, 0.4613], ["Ge", 0.5225, 0.0155, 0.4704], ["Ge", 0.7268, 0.239, 0.4778], ["Ge", 0.5036, 0.5137, 0.4771], ["Ge", 0.7361, 0.7032, 0.4851], ["Ge", 0.1312, 0.3754, 0.4263], ["Ge", 0.3744, 0.1245, 0.4272], ["Ge", 0.1133, 0.8794, 0.4181], ["Ge", 0.3757, 0.6237, 0.4261], ["Ge", 0.6164, 0.3745, 0.4291], ["Ge", 0.8757, 0.1314, 0.4313], ["Ge", 0.6396, 0.8636, 0.433], ["Ge", 0.8699, 0.615, 0.429], ["Ge", 0.9985, 0.2518, 0.3798], ["Ge", 0.2518, 0.0005, 0.377], ["Ge", 0.9885, 0.7436, 0.3774], ["Ge", 0.2541, 0.4988, 0.3777], ["Ge", 0.4979, 0.2503, 0.3788], ["Ge", 0.7538, 0.9991, 0.3817], ["Ge", 0.5036, 0.7533, 0.3805], ["Ge", 0.7461, 0.4944, 0.3795], ["Ge", 0.125, 0.125, 0.3307], ["Ge", 0.375, 0.375, 0.3307], ["Ge", 0.125, 0.625, 0.3307], ["Ge", 0.375, 0.875, 0.3307], ["Ge", 0.625, 0.125, 0.3307], ["Ge", 0.875, 0.375, 0.3307], ["Ge", 0.625, 0.625, 0.3307], ["Ge", 0.875, 0.875, 0.3307], ["Ge", 0.0, 0.0, 0.2835], ["Ge", 0.25, 0.25, 0.2835], ["Ge", 0.0, 0.5, 0.2835], ["Ge", 0.25, 0.75, 0.2835], ["Ge", 0.5, 0.0, 0.2835], ["Ge", 0.75, 0.25, 0.2835], ["Ge", 0.5, 0.5, 0.2835], ["Ge", 0.75, 0.75, 0.2835], ["Ge", 0.125, 0.375, 0.2362], ["Ge", 0.375, 0.125, 0.2362], ["Ge", 0.125, 0.875, 0.2362], ["Ge", 0.375, 0.625, 0.2362], ["Ge", 0.625, 0.375, 0.2362], ["Ge", 0.875, 0.125, 0.2362], ["Ge", 0.625, 0.875, 0.2362], ["Ge", 0.875, 0.625, 0.2362], ["Ge", 0.0, 0.25, 0.189], ["Ge", 0.25, 0.0, 0.189], ["Ge", 0.0, 0.75, 0.189], ["Ge", 0.25, 0.5, 0.189], ["Ge", 0.5, 0.25, 0.189], ["Ge", 0.75, 0.0, 0.189], ["Ge", 0.5, 0.75, 0.189], ["Ge", 0.75, 0.5, 0.189], ["Ge", 0.125, 0.125, 0.1417], ["Ge", 0.375, 0.375, 0.1417], ["Ge", 0.125, 0.625, 0.1417], ["Ge", 0.375, 0.875, 0.1417], ["Ge", 0.625, 0.125, 0.1417], ["Ge", 0.875, 0.375, 0.1417], ["Ge", 0.625, 0.625, 0.1417], ["Ge", 0.875, 0.875, 0.1417], ["Ge", 0.9948, 0.0011, 0.0927], ["Ge", 0.2487, 0.2533, 0.0943], ["Ge", 0.9926, 0.5067, 0.091], ["Ge", 0.2445, 0.752, 0.094], ["Ge", 0.5022, 0.0021, 0.0928], ["Ge", 0.75, 0.2503, 0.0907], ["Ge", 0.5107, 0.4915, 0.0967], ["Ge", 0.7568, 0.7467, 0.0917], ["Ge", 0.1272, 0.3802, 0.045], ["Ge", 0.3888, 0.1444, 0.0475], ["Ge", 0.1225, 0.8815, 0.043], ["Ge", 0.3796, 0.6196, 0.0573], ["Ge", 0.6256, 0.3767, 0.0412], ["Ge", 0.8643, 0.1118, 0.0414], ["Ge", 0.6304, 0.8768, 0.0443], ["Ge", 0.8967, 0.6531, 0.0376], ["Ge", 0.0223, 0.2225, 0.0038], ["Ge", 0.2457, 0.0339, 0.0063], ["Ge", 0.0227, 0.8357, 0.97], ["Ge", 0.2857, 0.4927, 0.0042], ["Ge", 0.4874, 0.2659, 0.9878], ["Ge", 0.7041, 0.0231, 0.984], ["Ge", 0.5056, 0.731, 0.0087], ["Ge", 0.7367, 0.5328, 0.9962], ["Hf", 0.9008, 0.1618, 0.8924], ["Hf", 0.0805, 0.0806, 0.7136], ["O", 0.396, 0.4695, 0.8048], ["O", 0.3083, 0.2419, 0.6178], ["O", 0.1314, 0.0499, 0.7825], ["O", 0.3917, 0.8424, 0.8794], ["Hf", 0.5512, 0.5638, 0.8017], ["Hf", 0.0826, 0.5462, 0.6409], ["O", 0.7624, 0.0347, 0.5683], ["Hf", 0.3094, 0.7119, 0.9222], ["Hf", 0.4357, 0.0023, 0.9086], ["O", 0.1455, 0.1388, 0.9819], ["Hf", 0.3558, 0.8552, 0.5604], ["Hf", 0.9099, 0.341, 0.5666], ["O", 0.1081, 0.6452, 0.4913], ["O", 0.2909, 0.0391, 0.8594], ["O", 0.8706, 0.5744, 0.8575], ["O", 0.8114, 0.7109, 0.5361], ["O", 0.9676, 0.2199, 0.735], ["Y", 0.0138, 0.6906, 0.8839], ["O", 0.4469, 0.9404, 0.7932], ["O", 0.2223, 0.7721, 0.5938], ["Hf", 0.508, 0.1198, 0.7893], ["Hf", 0.1984, 0.8868, 0.6458], ["Hf", 0.3436, 0.3883, 0.5773], ["O", 0.778, 0.4872, 0.5901], ["O", 0.7616, 0.3054, 0.5292], ["O", 0.7508, 0.2549, 0.8777], ["Hf", 0.7848, 0.4251, 0.8514], ["O", 0.5707, 0.9968, 0.6307], ["Y", 0.881, 0.8209, 0.6903], ["Hf", 0.2101, 0.1796, 0.8227], ["O", 0.4257, 0.7854, 0.963], ["Y", 0.0577, 0.7881, 0.5536], ["O", 0.6316, 0.2464, 0.7825], ["O", 0.9732, 0.9316, 0.5168], ["O", 0.0888, 0.1504, 0.8803], ["O", 0.2865, 0.9871, 0.9494], ["O", 0.9832, 0.1834, 0.5689], ["Hf", 0.2953, 0.859, 0.8231], ["O", 0.7366, 0.4967, 0.938], ["Hf", 0.8372, 0.6598, 0.6016], ["O", 0.3567, 0.2121, 0.7896], ["O", 0.3663, 0.8405, 0.6684], ["O", 0.7152, 0.7362, 0.641], ["O", 0.2357, 0.0406, 0.6797], ["Hf", 0.8286, 0.6778, 0.799], ["Hf", 0.988, 0.9276, 0.8023], ["O", 0.2386, 0.332, 0.8666], ["O", 0.0111, 0.6162, 0.5863], ["O", 0.8009, 0.9897, 0.6617], ["O", 0.5876, 0.8794, 0.7065], ["Hf", 0.0918, 0.3504, 0.9029], ["O", 0.2626, 0.273, 0.5309], ["O", 0.1058, 0.4661, 0.7138], ["O", 0.5924, 0.9837, 0.9374], ["Hf", 0.3444, 0.1791, 0.6789], ["O", 0.7612, 0.777, 0.7491], ["O", 0.496, 0.7779, 0.5832], ["O", 0.2041, 0.2357, 0.7132], ["O", 0.1322, 0.3141, 0.789], ["O", 0.485, 0.4443, 0.614], ["O", 0.1136, 0.5171, 0.8911], ["O", 0.9308, 0.7339, 0.9453], ["O", 0.4026, 0.5698, 0.8952], ["Hf", 0.9071, 0.0143, 0.6051], ["O", 0.3302, 0.5396, 0.7152], ["O", 0.2385, 0.5983, 0.9652], ["O", 0.7906, 0.2587, 0.6184], ["O", 0.2389, 0.6947, 0.8553], ["Hf", 0.3531, 0.7155, 0.714], ["O", 0.565, 0.4895, 0.7411], ["O", 0.6693, 0.0208, 0.7684], ["O", 0.6109, 0.4829, 0.8623], ["Hf", 0.6257, 0.1708, 0.9139], ["O", 0.8998, 0.8041, 0.8385], ["O", 0.2538, 0.8256, 0.5074], ["O", 0.9959, 0.1315, 0.6555], ["O", 0.0867, 0.9674, 0.5967], ["O", 0.5717, 0.3304, 0.9354], ["Hf", 0.6989, 0.3723, 0.7398], ["O", 0.9942, 0.7826, 0.7611], ["Hf", 0.2693, 0.5138, 0.8482], ["Hf", 0.2655, 0.3912, 0.7466], ["Hf", 0.4813, 0.4803, 0.6807], ["Hf", 0.5537, 0.8018, 0.6436], ["O", 0.15, 0.8062, 0.9299], ["Hf", 0.6456, 0.0418, 0.6906], ["Hf", 0.5535, 0.4974, 0.9256], ["O", 0.2414, 0.7702, 0.7661], ["O", 0.4903, 0.1161, 0.7147], ["Y", 0.1739, 0.1314, 0.5763], ["O", 0.183, 0.5359, 0.7899], ["O", 0.6389, 0.3864, 0.6724], ["O", 0.9398, 0.6423, 0.6664], ["O", 0.5586, 0.2296, 0.583], ["O", 0.9524, 0.3369, 0.8672], ["O", 0.8585, 0.4102, 0.7122], ["O", 0.636, 0.1663, 0.9864], ["Hf", 0.1041, 0.6489, 0.7459], ["O", 0.0572, 0.9127, 0.6867], ["O", 0.9901, 0.3895, 0.6294], ["Hf", 0.6517, 0.3678, 0.6053], ["O", 0.9124, 0.8323, 0.6063], ["O", 0.9977, 0.974, 0.9379], ["O", 0.6211, 0.1258, 0.4957], ["O", 0.3105, 0.9922, 0.5948], ["O", 0.7281, 0.507, 0.7915], ["O", 0.2286, 0.4856, 0.6071], ["Hf", 0.5979, 0.0677, 0.5687], ["Hf", 0.8155, 0.1419, 0.7731], ["O", 0.4951, 0.6554, 0.675], ["O", 0.1408, 0.1062, 0.4954], ["O", 0.7487, 0.1959, 0.7099], ["O", 0.8396, 0.3202, 0.7934], ["O", 0.9145, 0.0061, 0.748], ["O", 0.4416, 0.1625, 0.9406], ["O", 0.9546, 0.5652, 0.7731], ["O", 0.5911, 0.6158, 0.9802], ["O", 0.4269, 0.4588, 0.5231], ["O", 0.1767, 0.6913, 0.6842], ["O", 0.9914, 0.4299, 0.5195], ["O", 0.7851, 0.0834, 0.9323], ["O", 0.3988, 0.3357, 0.7047], ["O", 0.4745, 0.7091, 0.7672], ["Hf", 0.8979, 0.2734, 0.67], ["O", 0.5344, 0.1003, 0.8598], ["Hf", 0.1491, 0.9902, 0.9056], ["O", 0.6125, 0.6127, 0.4982], ["Hf", 0.6014, 0.8399, 0.7723], ["O", 0.8903, 0.072, 0.8322], ["O", 0.1217, 0.8924, 0.8481], ["O", 0.978, 0.268, 0.9483], ["Hf", 0.9882, 0.3929, 0.7611], ["O", 0.3963, 0.4097, 0.9737], ["O", 0.4795, 0.975, 0.5263], ["O", 0.6511, 0.7149, 0.8191]]}, "definitions": "The barrier for holes is the channel's valence edge less the insulator's, and that for electrons is the insulator's conduction edge less the channel's. By our own rule, the glass's valence edge passes over one filled level for every 20 anions, which in oxides usually puts it 0.2 to 0.7 eV under the highest, and with nitrogen can put it further. Its conduction edge passes over up to as many empty levels that are spread over fewer than ten atoms.", "run_times": ["r²SCAN and HSE06 on the channel's crystal in our DFT code (8 atoms): 44 s on 16 vCPUs (Intel Xeon).", "melt, quench and vibrations of the glass with PET-MAD, 6 runs (106 atoms): 2,317 to 2,906 s each on 4 vCPUs (AMD EPYC).", "r²SCAN relaxation of the glass in our DFT code, 6 runs (106 atoms): 122 to 735 s each on 16 vCPUs (AMD EPYC, Intel Xeon).", "levels of the glass in our DFT code, once with HSE06 and twice with dielectric-dependent PBE0, 6 runs (106 atoms): 489 to 1,132 s each on 16 vCPUs (AMD EPYC, Intel Xeon).", "melt and quench of the insulator on the channel with PET-MAD, 10 runs (225 atoms): 771 to 1,167 s each on 16 vCPUs (AMD EPYC, Intel Xeon).", "r²SCAN relaxation of the stack in our DFT code, 10 runs (225 atoms): 442 to 1,958 s each on 16 vCPUs (AMD EPYC, Intel Xeon)."]}